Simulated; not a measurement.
{"formula": "Sc6SnGe2S3", "space_group": "C2/m", "property": "band gap", "method": {"name": "HSE06, without phonons or spin–orbit coupling, but for the values that name the coupling", "program": "dft", "known_error": "In our tests HSE06 closed several narrow gaps, of up to 0.3 eV, and an optical one of 0.75 eV. A zero can also be false where the real crystal has a lower symmetry."}, "notes": ["The calculation keeps the crystal's symmetry, so it could miss a gap that needs orbitals or charges to order, or atoms to pair."], "values": {"band_gap_eV": 0.0, "band_gap_with_spin_orbit_eV": 0.0}, "structure": {"cell": {"a": 16.913, "b": 3.79, "c": 7.807, "beta": 104.88}, "sites": [["Sc", "4i", 0.1696, 0, 0.5806], ["Sc", "4i", 0.1733, 0, 0.0881], ["Sc", "4i", 0.499, 0, 0.2701], ["Sn", "2a", 0, 0, 0], ["Ge", "4i", 0.3347, 0, 0.669], ["S", "2c", 0, 0, 0.5], ["S", "4i", 0.3331, 0, 0.1696]], "relaxed_in": "r²SCAN", "starting_structure": "a calculated one from the Alexandria database"}, "ground_state": {"method": "r²SCAN", "program": "dft", "energy_above_hull_meV_per_atom": 74, "band_gap_eV": 0.0, "band_gap_with_spin_orbit_eV": 0.0, "magnetic_order": "none"}, "notes_on_the_results": {"notes": ["When HSE06 is made self-consistent with spin–orbit coupling, there is still no gap."]}, "run_times": {"this_property": ["HSE06 single point with band energies (12 atoms, 80 k-points, bands at 11 k-points): 44 s on 16 vCPUs (AMD EPYC).", "r²SCAN+SOC single point with band energies (12 atoms, 135 k-points, with a search for the band edges over many further k-points): 33 s on 16 vCPUs (AMD EPYC).", "HSE06+SOC single point with band energies (12 atoms, 80 k-points, bands at 4 k-points): 3.4 min on 32 vCPUs (AMD EPYC).", "Together these used 2.2 vCPU-hours."]}}